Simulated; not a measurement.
{"formula": "Y3ScO4Br4", "space_group": "Amm2", "property": "one free layer's structure and bands, and the energy to peel it off the crystal", "method": {"name": "r²SCAN+rVV10", "program": "dft", "known_error": "In our tests its exfoliation energies lay within the wide scatter of measurements for three crystals and 35% under the one measurement for a fourth, the gaps of 11 monolayers were on average a fifth narrower than tunnelling spectra give on a substrate (which itself narrows them), and the ionisation energies of three dichalcogenides were within 0.15 eV of the usual values on a substrate, so that with the narrow gaps their affinities came out 0.4 to 0.6 eV too large, while wide-gap BN's ionisation energy was 1.5 eV too small."}, "notes": ["A layer's two faces differ, and the crystal's layers all point one way, so the free layer's energy includes that of the field across it, which the crystal lacks.", "X lies along the layer's a, and Y along its b.", "The layer is polar, so its ionisation energies and affinities are for its lower face and then its upper one, by the heights in its structure.", "The layer's values leave out spin–orbit coupling.", "The shortest contact between the crystal's layers is Br–Br.", "The layer was relaxed with about 14 Å of vacuum between its images, keeping its symmetry, and wasn't tested for distortions or unstable vibrations. Its cell is converged to about 0.3% by its stress, with any steps made between relaxations in fixed cells.", "The space group and the ground state are the bulk crystal's, as are the sizes of the errors in the later notes, though their warnings about the method hold for the layer too.", "The remaining notes are on the crystal's structure and ground state.", "The gap in r²SCAN+rVV10 is typically 20 to 30% too narrow, by our tests."], "caution": "Some of these results are doubtful; see the notes after them.", "structure": {"free_layer": {"layer_group_in_its_standard_setting": "pmm2", "cell": {"a": 3.767, "b": 7.524, "gamma": 90.0}, "columns": ["element", "x", "y", "height_Å"], "atoms": [["Y", 0.0, 0.0, -1.24], ["Y", 0.5, 0.2496, 1.097], ["Y", 0.5, 0.7504, 1.097], ["Sc", 0.0, 0.5, -0.985], ["O", 0.5, 0.5, -0.064], ["O", 0.0, 0.2572, -0.049], ["O", 0.0, 0.7428, -0.049], ["O", 0.5, 0.0, -0.039], ["Br", 0.5, 0.2538, -2.772], ["Br", 0.5, 0.7462, -2.772], ["Br", 0.0, 0.0, 2.76], ["Br", 0.0, 0.5, 2.772]], "relaxed_in": "r²SCAN+rVV10"}, "bulk_crystal": {"cell": {"a": 3.778, "b": 7.546, "c": 16.529}, "sites": [["Y", "2a", 0, 0, 0], ["Y", "4e", 0.5, 0.2492, 0.1412], ["Sc", "2a", 0, 0, 0.516], ["O", "2b", 0.5, 0, 0.0715], ["O", "2b", 0.5, 0, 0.5707], ["O", "4d", 0, 0.243, 0.5713], ["Br", "2a", 0, 0, 0.2386], ["Br", "2a", 0, 0, 0.74], ["Br", "4e", 0.5, 0.2455, 0.4073]], "relaxed_in": "r²SCAN+rVV10", "starting_structure": "a calculated one, made by putting other elements into a structure from the Materials Project or the Crystallography Open Database and relaxing it with the learned potential PET-OMat"}}, "values": {"exfoliation_energy_meV_per_Å2": 17.9, "exfoliation_energy_meV_per_atom": 43, "layer_band_gap_eV": 4.41, "layer_gap_is_direct": null, "layer_least_direct_gap_eV": 4.49, "layer_least_direct_gap_at": "X", "layer_ionisation_energy_eV": [7.78, 7.21], "layer_electron_affinity_eV": [3.37, 2.8], "layer_step_in_vacuum_level_eV": 0.57, "layer_magnetic_order": "none", "layer_thickness_between_outermost_nuclei_Å": 5.54, "layer_strain_when_freed_percent": -0.3, "layer_spacing_in_the_crystal_Å": 8.26, "shortest_contact_between_layers_Å": 3.84}, "ground_state": {"method": "r²SCAN+rVV10", "program": "dft", "energy_above_hull_meV_per_atom": 14, "magnetic_order": "none"}, "notes_on_the_results": {"notes": ["The layer's gap comes out indirect, with its valence top at X and its conduction bottom at S, but by under 0.1 eV, too little for the method to settle.", "The layer's gap in HSE06 isn't given, since that is set up only for a layer with a gap of its own whose two faces' vacuum levels differ by under 0.5 eV."]}, "run_times": {"this_property": ["r²SCAN+rVV10 single point, 7 runs (12 atoms): from 15 s to 26 s (both of those: 72 k-points) on 4 vCPUs (Intel Xeon), summing to 2.2 min.", "r²SCAN+rVV10 relaxation in a fixed cell, 4 runs (12 atoms, 18 k-points, cell with vacuum): from 29 s (5 steps) to 30 s (6 steps) on 4 vCPUs (Intel Xeon), summing to 1.9 min.", "r²SCAN+rVV10 single point with band energies, 2 runs (12 atoms, 18 k-points, cell with vacuum): 9 s (bands at 46 k-points) and 19 s (bands at 41 k-points) on 16 vCPUs.", "Together these used 24 vCPU-minutes."]}}